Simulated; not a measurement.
{"formula": "Zr9Mo4Fe", "space_group": "P6_3/mmc", "property": "magnetic moments under pressure", "method": {"name": "r²SCAN, from cells of slightly less and more volume with the shape and atoms relaxed, at 0 K", "program": "dft", "known_error": "In our tests of r²SCAN on three strongly magnetic metals, the net moment's fall with pressure was within 12% of the measured one in two of them, but three times too small in YFe₂, and in 29 crystals whose d ln m/d ln V was 1 or more, another meta-GGA found no magnetic order in half, and typically differed by a factor of two in the rest."}, "notes": ["The remaining notes are on the crystal's structure and ground state.", "r²SCAN puts the magnetic metals Cr, Fe and Co too low in energy beside many of their compounds, so one that has been made can seem unstable, most of all where that element is among its competing phases.", "r²SCAN can give a metal moments that are too large, or that the real one lacks, and can choose the wrong order."], "caution": "Some of these results are doubtful; see the notes after them.", "values": {"log_moment_slope_with_log_volume": null, "hydrostatic_bulk_modulus_GPa": 119}, "structure": {"cell": {"a": 8.832, "c": 8.353}, "sites": [["Zr", "6h", 0.541, 0.082, 0.25], ["Zr", "12k", 0.2007, 0.4014, 0.0585], ["Mo", "2a", 0, 0, 0], ["Mo", "6h", 0.8902, 0.7804, 0.25], ["Fe", "2c", "1/3", "2/3", 0.25]], "relaxed_in": "r²SCAN", "starting_structure": "a calculated one from the Materials Project"}, "ground_state": {"method": "r²SCAN", "program": "dft", "energy_above_hull_meV_per_atom": 38, "magnetic_order": "ferromagnetic", "kind_of_order_is_decided_in_this_method": false}, "notes_on_the_results": {"notes": ["With 2% less and more volume (steps of 0.02 in ln V), and the shape and atoms relaxed, in the same magnetic order, the pressure changes by +2.40 and −2.36 GPa, which is a bulk modulus of 119 GPa. Each 1% of volume changes a by 0.38% and c by 0.23%.", "The integral of the spin density's size, which is 0.19 μB per atom, changes by −31.39% when squeezed and by +16.54% when stretched. Those make no single slope, as where the spin state changes. The squeezed side alone gives a d ln m/d ln V of 15.69 and the stretched side 8.27, and neither counts as a result.", "The remaining notes are on the crystal's structure and ground state.", "The magnetic order is undecided, since the lowest states are too close to rank with confidence."]}, "run_times": {"this_property": ["r²SCAN relaxation in a fixed cell, 9 runs (28 atoms, 6×6×6 k-mesh, spin-polarised): from 87 s (2 steps) to 4.3 min (4 steps) on 16 vCPUs (AMD EPYC), summing to 25 min."]}}